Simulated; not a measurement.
{"stack_from_the_bottom_up": "Ir(111) | Al3Zr(114)", "subject": "The electrical resistance and the adhesion of a clean, sharp join of two conductors, as at the floor of a via in a chip's wiring.", "series": ["Sharp joins with Ir(111) (what changes is the other conductor, and with it the match of the lattices)", "Sharp joins with Al3Zr(114) (what changes is the other conductor, and with it the match of the lattices)"], "method": {"structure": "Plane-wave PAW r²SCAN in our DFT code, at 0 K, with a smooth cutoff centred on 570 eV and no spin–orbit coupling. The slab has 260 atoms and 177 Å², with vacuum beyond it and a dipole correction. Its crystals share one plane lattice, at which each bulk was relaxed along the normal. Each lead's outer planes keep that bulk's spacing, and the upper ones move as one block. The rest was relaxed with 6 k-points in the plane and 0.2 eV of Gaussian smearing, without spin.", "search": "The learned potentials PET-MAD-XS and PET-MAD proposed forms, in 360 relaxations and short anneals. Those varied each crystal's translation and twin, and the number of each lead's atoms at its face (by whole formula units), which come from or go to its bulk. 2 of 2 independent searches ended within 0.01 J/m² of PET-MAD's lowest. r²SCAN relaxed 5 forms, and the lowest that kept both leads' crystals whole is given. The faces, their terminations and orientation, and the repeat were chosen, and not searched. The interfaces were kept sharp, so mixing and reaction weren't tried.", "resistance": "Landauer transmission at zero bias between two semi-infinite perfect crystals, from plane-wave PAW DFT in our DFT code, in r²SCAN, PBEsol, LAK (the meta-GGA of Lebeda, Aschebrock and Kümmel) and PBEsol+SOC (with spin–orbit coupling), all on one structure. The junction's potential comes from a slab of 496 atoms, with about 15 Å or more of each crystal, k-points that span 38 Å or more, a Gaussian smearing of 0.1 eV and no search for lower electronic states. Each crystal's potential comes from a bulk run of its own. The plane waves fade out smoothly around 570 eV in r²SCAN, 330 eV in PBEsol, 570 eV in LAK and 330 eV in PBEsol+SOC. The conductance per area, G, is averaged over the electrons' energies at 300 K, with the atoms at rest, and is summed over 32 inequivalent k-points in r²SCAN, on a fixed mesh of 10×6. With G₁ and G₂ the perfect crystals' ballistic conductances, the specific resistance is 1/G − (1/G₁ + 1/G₂)/2, a formula that takes the arriving electrons' directions to be randomised. 1 fΩ m² is 10⁻¹⁵ Ω m².", "adhesion": "The work of adhesion parts two materials. A bare lead is left with a perfect, pure face, for which any atoms come from or go to its bulk. Each half keeps the stack's plane lattice, and was shaken and relaxed by r²SCAN, with no search for reconstructions. The energies are single points with 10 k-points and 0.15 eV of smearing, extrapolated to none, each with a search for lower electronic states, which tries other magnetic orders in r²SCAN only. PBEsol and RPBE use r²SCAN's structures, scaled evenly to their own mean volume of the two leads."}, "checks_and_errors": {"resistance": "This method missed its lab check. On sharp joins of 27 pairs of elemental metals, the main method differed from the resistances measured in cold, mostly sputtered multilayers by a factor of 1.8 on average, with 16 too high, and several off by over threefold. A magnet counted by a quarter of the sum of its two spins' resistances. Without the 4 pairs that mix most in those samples the mean factor was 1.6. Where two pairs' measurements differ by over 75%, it ordered them rightly 83% of the time. Through a layer of h-BN it was many orders of magnitude under the one measurement, whose transferred sheet may not have been in clean contact. We found no usable measurement for a conducting liner, a residue or a compound's join. As a second code, SIESTA with TBtrans repeated 88 of our smaller junctions in PBEsol, on the same structures and by the same formula. Of those, 53 had a liner or residue, and 81 were drawn at random. It gave no result on 2 more. It hadn't finished 2 more. Our DFT code's whole resistance differed from SIESTA's by a median 1.9%, and by at most 17%.", "adhesion": "Works of adhesion missed our lab check, on 12 similar pairs, nearly all with Cu. Clean cells at 0 K differed from the measurements, most of which were made hot, by 99% of their size on average (10 too high).", "our_tests_of_these_stacks": "In 12 stacks, longer leads with refined k-points moved the resistance by under 4%, but by 9% through graphene. In eight, denser k-points moved the work by under 1%. Relaxing 4 Å more of each lead moved the work by up to 3%, and the resistance by up to 4% in six joins and by 5, 9 and 21% through three crystalline films. In 12 joins drawn at random, a search of twice the effort from another seed found a form over 0.01 J/m² lower once, by 0.02 J/m². Another orientation can change both values far more. ", "limits": "A real join is often rough, mixed or contaminated. A small repeat has no widely spaced misfit dislocations, and fixes the crystals' orientation and strain."}, "layers_in_r²SCAN": {"lower Ir": {"crystal": "fcc", "surface_cells": 28, "principal_strains_in_the_plane_percent": [0.2, -1.4], "strain_along_the_normal_percent": 0.3}, "upper Al3Zr": {"crystal": "D023", "surface_cells": 3, "principal_strains_in_the_plane_percent": [1.4, -0.2], "strain_along_the_normal_percent": -0.2, "least_angle_between_its_closest_rows_and_those_of_the_crystal_below_deg": 13}, "atoms_added_to_the_lower_and_the_upper_lead's_perfect_face": [0, 0]}, "resistance": {"by_method": {"r²SCAN": {"specific_resistance_fOhm_m2": 1.95, "conductance_per_fOhm_m2": 0.2838, "perfect_crystal's_ballistic_conductance_per_fOhm_m2": {"lower Ir": 1.91, "upper Al3Zr": 0.381}, "percent_of_channels_reflected": {"lower Ir": 85.1, "upper Al3Zr": 25.5}, "percent_that_must_reflect_for_want_of_a_channel_at_the_same_wavevector_of_this_cell": {"lower Ir": 80.0, "upper Al3Zr": 0.0}, "change_in_the_resistance_on_every_other_k_point_percent": -0.8}, "PBEsol": {"specific_resistance_fOhm_m2": 1.91, "conductance_per_fOhm_m2": 0.2881, "perfect_crystal's_ballistic_conductance_per_fOhm_m2": {"lower Ir": 1.93, "upper Al3Zr": 0.384}, "percent_of_channels_reflected": {"lower Ir": 85.0, "upper Al3Zr": 24.9}, "percent_that_must_reflect_for_want_of_a_channel_at_the_same_wavevector_of_this_cell": {"lower Ir": 80.0, "upper Al3Zr": 0.0}, "change_in_the_resistance_on_every_other_k_point_percent": -1.2}, "LAK": {"specific_resistance_fOhm_m2": 1.98, "conductance_per_fOhm_m2": 0.2806, "perfect_crystal's_ballistic_conductance_per_fOhm_m2": {"lower Ir": 1.87, "upper Al3Zr": 0.381}, "percent_of_channels_reflected": {"lower Ir": 85.0, "upper Al3Zr": 26.4}, "percent_that_must_reflect_for_want_of_a_channel_at_the_same_wavevector_of_this_cell": {"lower Ir": 80.0, "upper Al3Zr": 0.0}, "change_in_the_resistance_on_every_other_k_point_percent": -1.2}, "PBEsol+SOC": {"specific_resistance_fOhm_m2": 1.91, "conductance_per_fOhm_m2": 0.2868, "perfect_crystal's_ballistic_conductance_per_fOhm_m2": {"lower Ir": 1.84, "upper Al3Zr": 0.383}, "percent_of_channels_reflected": {"lower Ir": 84.4, "upper Al3Zr": 25.2}, "percent_that_must_reflect_for_want_of_a_channel_at_the_same_wavevector_of_this_cell": {"lower Ir": 79.0, "upper Al3Zr": 0.0}, "change_in_the_resistance_on_every_other_k_point_percent": 0.1}}, "range_across_methods_as_percent_of_their_mean": 4.0, "what_it_adds_to_a_via_of_10_by_10_nm_in_r²SCAN_ohm": 19.5, "specific_resistance_if_the_join_scattered_every_electron_at_random_from_r²SCAN's_leads_fOhm_m2": 1.58}, "adhesion": {"lower Ir | upper Al3Zr": {"work_of_adhesion_J_m2": {"r²SCAN": 4.17, "PBEsol": 4.33, "RPBE": 3.52}, "work_functions_of_the_parted_faces_in_r²SCAN_eV": {"lower half": 5.57, "upper half": 4.26}}}, "with_copper_for_comparison": {"Cu(111) | Ir(111)": {"specific_resistance_fOhm_m2": {"r²SCAN": 0.486, "PBEsol": 0.488, "LAK": 0.503, "PBEsol+SOC": 0.496}, "work_of_adhesion_J_m2": {"r²SCAN": 3.39, "PBEsol": 3.57, "RPBE": 2.62}}, "Cu(111) | Al3Zr(114)": {"specific_resistance_fOhm_m2": {"r²SCAN": 1.73, "PBEsol": 1.7, "LAK": 1.74}, "work_of_adhesion_J_m2": {"r²SCAN": 2.69, "PBEsol": 2.88, "RPBE": 2.12}}}, "bonds_and_charges_in_r²SCAN": {"lower Ir | upper Al3Zr": {"spacing_of_the_two_first_layers_A": 2.21, "their_ranges_of_heights_A": [0.3, 0.31], "pairs_of_the_two_materials": {"Ir-Al": {"shortest_A": 2.41, "within_3.14_A": {"per_nm2": 25.4, "mean_A": 2.63}}, "Ir-Zr": {"shortest_A": 2.57, "within_3.43_A": {"per_nm2": 13.6, "mean_A": 2.99}}}, "atoms_at_the_interface": {"lower Ir": {"Ir": {"atoms": 28, "mean_bader_charge_e": -0.74}}, "upper Al3Zr": {"Zr": {"atoms": 6, "mean_bader_charge_e": 1.13}, "Al": {"atoms": 18, "mean_bader_charge_e": 0.77}}}}, "the leads' deeper relaxed planes": {"lower Ir": {"Ir": {"atoms": 56, "mean_bader_charge_e": 0.01}}, "upper Al3Zr": {"Zr": {"atoms": 12, "mean_bader_charge_e": 0.85}, "Al": {"atoms": 36, "mean_bader_charge_e": -0.29}}}, "net_bader_charge_e_per_nm2": {"lower Ir": -11.6, "upper Al3Zr": 11.6}}, "structure": {"about": "The relaxed slab. Its first 56 atoms and its next 48 are perfect crystal, which the lower and the upper lead continue.", "cell_A": [[10.7809, 0.0, 0.0], [4.2867, 16.4267, 0.0], [0.0, 0.0, 34.0]], "atoms_A": [["Ir", 5.414, 3.137, 8.727], ["Ir", 4.101, 5.484, 8.727], ["Ir", 2.788, 7.831, 8.727], ["Ir", 12.257, 10.177, 8.727], ["Ir", 10.944, 12.524, 8.727], ["Ir", 9.631, 14.871, 8.727], ["Ir", 4.031, 0.791, 8.727], ["Ir", 2.719, 3.137, 8.727], ["Ir", 12.187, 5.484, 8.727], ["Ir", 10.874, 7.831, 8.727], ["Ir", 9.561, 10.177, 8.727], ["Ir", 8.249, 12.524, 8.727], ["Ir", 6.936, 14.871, 8.727], ["Ir", 1.336, 0.791, 8.727], ["Ir", 10.804, 3.137, 8.727], ["Ir", 9.492, 5.484, 8.727], ["Ir", 8.179, 7.831, 8.727], ["Ir", 6.866, 10.177, 8.727], ["Ir", 5.553, 12.524, 8.727], ["Ir", 4.241, 14.871, 8.727], ["Ir", 9.422, 0.791, 8.727], ["Ir", 8.109, 3.137, 8.727], ["Ir", 6.796, 5.484, 8.727], ["Ir", 5.484, 7.831, 8.727], ["Ir", 4.171, 10.177, 8.727], ["Ir", 13.639, 12.524, 8.727], ["Ir", 12.326, 14.871, 8.727], ["Ir", 6.727, 0.791, 8.727], ["Ir", 4.072, 3.922, 6.5], ["Ir", 2.759, 6.268, 6.5], ["Ir", 12.228, 8.615, 6.5], ["Ir", 10.915, 10.962, 6.5], ["Ir", 9.602, 13.309, 6.5], ["Ir", 8.289, 15.655, 6.5], ["Ir", 2.69, 1.575, 6.5], ["Ir", 1.377, 3.922, 6.5], ["Ir", 10.845, 6.268, 6.5], ["Ir", 9.532, 8.615, 6.5], ["Ir", 8.22, 10.962, 6.5], ["Ir", 6.907, 13.309, 6.5], ["Ir", 5.594, 15.655, 6.5], ["Ir", 10.775, 1.575, 6.5], ["Ir", 9.463, 3.922, 6.5], ["Ir", 8.15, 6.268, 6.5], ["Ir", 6.837, 8.615, 6.5], ["Ir", 5.524, 10.962, 6.5], ["Ir", 4.212, 13.309, 6.5], ["Ir", 13.68, 15.655, 6.5], ["Ir", 8.08, 1.575, 6.5], ["Ir", 6.767, 3.922, 6.5], ["Ir", 5.455, 6.268, 6.5], ["Ir", 4.142, 8.615, 6.5], ["Ir", 13.61, 10.962, 6.5], ["Ir", 12.297, 13.309, 6.5], ["Ir", 10.984, 15.655, 6.5], ["Ir", 5.385, 1.575, 6.5], ["Zr", 10.199, 6.283, 24.671], ["Zr", 11.628, 11.758, 24.671], ["Zr", 8.771, 0.807, 24.671], ["Al", 5.252, 7.625, 24.722], ["Al", 6.681, 13.1, 24.722], ["Al", 3.823, 2.149, 24.722], ["Al", 6.7, 2.835, 24.727], ["Al", 8.128, 8.31, 24.727], ["Al", 9.557, 13.786, 24.727], ["Al", 7.414, 5.573, 24.727], ["Al", 8.843, 11.048, 24.727], ["Al", 5.985, 0.097, 24.727], ["Al", 1.666, 4.202, 24.726], ["Al", 3.095, 9.678, 24.726], ["Al", 4.524, 15.153, 24.726], ["Al", 2.381, 6.943, 24.728], ["Al", 3.81, 12.419, 24.728], ["Al", 0.952, 1.468, 24.728], ["Al", 9.576, 3.52, 24.732], ["Al", 11.005, 8.996, 24.732], ["Al", 12.434, 14.472, 24.732], ["Zr", 4.629, 4.863, 24.784], ["Zr", 6.057, 10.338, 24.784], ["Zr", 7.486, 15.814, 24.784], ["Zr", 9.398, 9.435, 27.03], ["Zr", 10.827, 14.91, 27.03], ["Zr", 7.969, 3.959, 27.03], ["Al", 4.451, 10.777, 27.081], ["Al", 5.88, 16.253, 27.081], ["Al", 3.022, 5.301, 27.081], ["Al", 5.898, 5.987, 27.086], ["Al", 7.327, 11.463, 27.086], ["Al", 4.469, 0.511, 27.086], ["Al", 6.613, 8.725, 27.086], ["Al", 8.041, 14.2, 27.086], ["Al", 5.184, 3.249, 27.086], ["Al", 11.646, 7.354, 27.085], ["Al", 13.075, 12.83, 27.085], ["Al", 10.217, 1.879, 27.085], ["Al", 12.36, 10.095, 27.087], ["Al", 13.789, 15.571, 27.087], ["Al", 10.931, 4.62, 27.087], ["Al", 8.774, 6.673, 27.091], ["Al", 10.203, 12.148, 27.091], ["Al", 7.345, 1.197, 27.091], ["Zr", 3.827, 8.015, 27.142], ["Zr", 5.256, 13.49, 27.142], ["Zr", 2.398, 2.539, 27.142], ["Ir", 9.524, 0.744, 15.405], ["Ir", 8.082, 3.072, 15.452], ["Ir", 6.79, 5.457, 15.36], ["Ir", 5.573, 7.802, 15.29], ["Ir", 4.193, 10.124, 15.404], ["Ir", 13.596, 12.498, 15.348], ["Ir", 12.375, 14.903, 15.366], ["Ir", 6.744, 0.784, 15.428], ["Ir", 5.351, 3.142, 15.484], ["Ir", 4.116, 5.547, 15.346], ["Ir", 2.82, 7.851, 15.395], ["Ir", 12.254, 10.175, 15.418], ["Ir", 10.942, 12.607, 15.353], ["Ir", 9.647, 14.9, 15.377], ["Ir", 4.067, 0.775, 15.483], ["Ir", 2.719, 3.216, 15.371], ["Ir", 12.162, 5.515, 15.401], ["Ir", 10.896, 7.826, 15.424], ["Ir", 9.61, 10.221, 15.446], ["Ir", 8.242, 12.552, 15.562], ["Ir", 6.969, 14.858, 15.36], ["Ir", 1.405, 0.787, 15.393], ["Ir", 10.817, 3.131, 15.487], ["Ir", 9.45, 5.424, 15.375], ["Ir", 8.235, 7.772, 15.409], ["Ir", 6.93, 10.128, 15.594], ["Ir", 5.506, 12.435, 15.37], ["Ir", 4.301, 14.801, 15.36], ["Ir", 8.114, 1.556, 13.162], ["Ir", 6.776, 3.899, 13.168], ["Ir", 5.472, 6.255, 13.118], ["Ir", 4.183, 8.605, 13.132], ["Ir", 13.62, 10.94, 13.167], ["Ir", 12.3, 13.317, 13.141], ["Ir", 11.009, 15.668, 13.167], ["Ir", 5.395, 1.581, 13.182], ["Ir", 4.072, 3.924, 13.155], ["Ir", 2.756, 6.276, 13.166], ["Ir", 12.244, 8.615, 13.133], ["Ir", 10.919, 10.979, 13.163], ["Ir", 9.589, 13.314, 13.14], ["Ir", 8.315, 15.647, 13.126], ["Ir", 2.718, 1.586, 13.162], ["Ir", 1.367, 3.922, 13.14], ["Ir", 10.836, 6.254, 13.147], ["Ir", 9.557, 8.621, 13.198], ["Ir", 8.232, 10.957, 13.201], ["Ir", 6.914, 13.269, 13.163], ["Ir", 5.629, 15.643, 13.168], ["Ir", 10.81, 1.575, 13.146], ["Ir", 9.47, 3.878, 13.15], ["Ir", 8.16, 6.242, 13.158], ["Ir", 6.891, 8.626, 13.134], ["Ir", 5.556, 10.93, 13.139], ["Ir", 4.22, 13.274, 13.145], ["Ir", 13.722, 15.65, 13.149], ["Ir", 6.755, 2.346, 10.94], ["Ir", 5.441, 4.694, 10.929], ["Ir", 4.124, 7.047, 10.925], ["Ir", 2.818, 9.393, 10.926], ["Ir", 12.283, 11.74, 10.935], ["Ir", 10.966, 14.095, 10.931], ["Ir", 5.377, 0.014, 10.933], ["Ir", 4.061, 2.357, 10.933], ["Ir", 2.74, 4.706, 10.932], ["Ir", 12.206, 7.047, 10.932], ["Ir", 10.9, 9.4, 10.937], ["Ir", 9.587, 11.744, 10.937], ["Ir", 8.267, 14.086, 10.924], ["Ir", 2.681, 0.01, 10.934], ["Ir", 1.372, 2.359, 10.928], ["Ir", 10.821, 4.7, 10.931], ["Ir", 9.514, 7.051, 10.939], ["Ir", 8.221, 9.401, 10.935], ["Ir", 6.896, 11.733, 10.934], ["Ir", 5.582, 14.081, 10.938], ["Ir", -0.007, 0.005, 10.929], ["Ir", 9.454, 2.342, 10.93], ["Ir", 8.134, 4.689, 10.934], ["Ir", 6.829, 7.045, 10.924], ["Ir", 5.522, 9.388, 10.92], ["Ir", 4.197, 11.73, 10.931], ["Ir", 13.667, 14.085, 10.928], ["Ir", 8.074, 0.005, 10.932], ["Zr", 6.21, 13.391, 17.677], ["Zr", 3.41, 2.224, 17.704], ["Zr", 4.635, 7.708, 17.68], ["Al", 11.995, 14.454, 17.713], ["Al", 9.262, 3.704, 17.524], ["Al", 10.576, 9.132, 17.526], ["Al", 2.765, 9.787, 17.504], ["Al", 14.749, 15.352, 17.686], ["Al", 1.336, 4.204, 17.49], ["Al", 3.507, 12.601, 17.663], ["Al", 11.177, 1.594, 17.515], ["Al", 1.917, 6.917, 17.485], ["Al", 8.386, 11.092, 17.605], ["Al", 5.521, 0.057, 17.545], ["Al", 7.021, 5.815, 17.792], ["Al", 9.185, 13.781, 17.597], ["Al", 6.494, 3.018, 17.621], ["Al", 7.553, 8.528, 17.67], ["Al", 5.492, 10.594, 17.55], ["Al", 6.803, 16.096, 17.486], ["Al", 4.333, 4.844, 17.677], ["Zr", 11.455, 11.724, 17.746], ["Zr", 8.336, 0.846, 17.74], ["Zr", 9.899, 6.46, 17.739], ["Zr", 1.059, -0.005, 19.951], ["Zr", 2.488, 5.433, 19.921], ["Zr", 3.913, 10.904, 19.947], ["Al", 6.763, 1.338, 19.974], ["Al", 8.313, 6.81, 20.041], ["Al", 9.745, 12.252, 19.978], ["Al", 12.648, 12.946, 20.007], ["Al", 9.748, 1.996, 19.95], ["Al", 11.209, 7.467, 19.99], ["Al", 13.312, 15.686, 20.012], ["Al", 10.491, 4.732, 19.939], ["Al", 11.932, 10.192, 20.003], ["Al", 7.581, 14.333, 20.028], ["Al", 4.716, 3.364, 20.083], ["Al", 6.133, 8.855, 20.004], ["Al", 3.983, 0.627, 20.046], ["Al", 5.423, 6.106, 20.052], ["Al", 6.862, 11.587, 19.994], ["Al", 4.716, 13.656, 20.047], ["Al", 1.827, 2.696, 19.982], ["Al", 3.295, 8.14, 20.055], ["Zr", 10.513, 14.98, 20.057], ["Zr", 7.7, 4.027, 20.065], ["Zr", 9.134, 9.5, 20.043], ["Zr", 10.999, 3.132, 22.26], ["Zr", 12.434, 8.601, 22.284], ["Zr", 13.865, 14.084, 22.293], ["Al", 6.047, 4.475, 22.358], ["Al", 7.475, 9.954, 22.341], ["Al", 8.899, 15.424, 22.352], ["Al", 11.799, 16.103, 22.37], ["Al", 8.953, 5.156, 22.361], ["Al", 10.379, 10.626, 22.364], ["Al", 8.234, 2.411, 22.36], ["Al", 9.662, 7.896, 22.37], ["Al", 11.094, 13.36, 22.362], ["Al", 2.481, 1.048, 22.385], ["Al", 3.909, 6.508, 22.396], ["Al", 5.352, 11.994, 22.378], ["Al", 3.193, 3.787, 22.388], ["Al", 4.629, 9.263, 22.392], ["Al", 6.061, 14.744, 22.393], ["Al", 10.404, 0.367, 22.396], ["Al", 11.833, 5.832, 22.384], ["Al", 13.268, 11.311, 22.4], ["Zr", 5.457, 1.704, 22.451], ["Zr", 6.882, 7.182, 22.437], ["Zr", 8.32, 12.649, 22.429]]}, "run_times": ["r²SCAN relaxation of a bulk crystal, in our DFT code (1 atoms): 6 s on 8 vCPUs (AMD EPYC).", "r²SCAN relaxation of a bulk crystal, in our DFT code (8 atoms): 97 s on 16 vCPUs (Intel Xeon).", "r²SCAN relaxation of the bulk crystals on their common plane lattice, in our DFT code (8 atoms): 99 s on 16 vCPUs (AMD EPYC).", "search for the stack's forms with the learned potentials PET-MAD-XS and PET-MAD, 2 runs (260 atoms): 1,331 to 1,584 s each on 16 vCPUs (AMD EPYC, Intel Xeon).", "r²SCAN relaxation of the stack, in our DFT code, 3 runs (260 atoms): 66 to 180 s each on one H100.", "r²SCAN relaxation of the stack, in our DFT code, 2 runs (256 atoms): 1,912 to 2,002 s each on 32 vCPUs (Intel Xeon).", "r²SCAN single point of a strained bulk crystal, in our DFT code, in which at least one calculation stopped for want of memory, 2 runs: 225 to 268 s each on 16 vCPUs (AMD EPYC).", "r²SCAN single point of a strained bulk crystal, in our DFT code (8 atoms): 296 s on 32 vCPUs (AMD EPYC 9755).", "r²SCAN single point, in our DFT code, 3 runs (120 to 260 atoms): 51 to 176 s each on one H100.", "r²SCAN relaxation of one of the parted halves, in our DFT code, 2 runs (120 to 140 atoms): 16 to 23 s each on one H100.", "PBEsol relaxation of a bulk crystal, in our DFT code (1 atoms): 5 s on 8 vCPUs (AMD EPYC).", "PBEsol relaxation of a bulk crystal, in our DFT code (8 atoms): 47 s on 16 vCPUs (AMD EPYC).", "PBEsol single point, in our DFT code, 3 runs (120 to 260 atoms): 22 to 79 s each on one H100.", "RPBE relaxation of a bulk crystal, in our DFT code (1 atoms): 5 s on 8 vCPUs (AMD EPYC).", "RPBE relaxation of a bulk crystal, in our DFT code (8 atoms): 121 s on 16 vCPUs (Intel Xeon).", "RPBE single point, in our DFT code, 3 runs (120 to 260 atoms): 30 to 79 s each on one H100.", "r²SCAN transmission in our DFT code (496 atoms): 1,015 s on one H100.", "PBEsol transmission in our DFT code (496 atoms): 400 s on one H100.", "LAK transmission in our DFT code (496 atoms): 1,015 s on one H100.", "transmission in our DFT code, with no result as it ran out of memory: 230 s on one H100.", "PBEsol+SOC transmission in our DFT code, in which at least one calculation stopped for want of memory: 4 s on 32 vCPUs (AMD EPYC 9755).", "PBEsol+SOC transmission in our DFT code (496 atoms): 5,945 s on one H100."]}